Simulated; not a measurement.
{"step": "CH3C(O)O* + O* → CH2C(O)O* + OH*", "face": "Ru(0001)", "about": "Part of a network of reactions for the thermal atomic layer deposition of Ru on itself. The slab was cut from the crystal at rev-vdW-DF2's lattice (a = 2.711, c = 4.276 Å), and is 6.4 Å thick, with its lowest 50% of atoms held. In rev-vdW-DF2's tests of this slab with Cl, CO and an adatom, a finer k-mesh than the energies' moved an energy of adsorption by up to 0.01 eV (0.5%), a wider cell (where the site was the same) by 0.01 eV (0.6%), and more held layers by 0.07 eV (3.3%), where the percentages are of those energies' mean size.", "method": "Plane-wave PAW DFT in our DFT code. rev-vdW-DF2 made the structures and vibrations, from starts that learned potentials proposed, and r²SCAN+rVV10, optB88-vdW and RPBE are single points on those structures. optB88-vdW is close kin to rev-vdW-DF2, so their agreement shows little, and RPBE has no dispersion, so it binds large fragments too weakly. A star marks what is adsorbed. Each fragment is alone in its cell on a clean face, where a film that grows is crowded and rough. Energies are electronic, with no zero-point energy unless they say so. The slab is Ru64, with its lowest 32 atoms held, in a cell of 1.02 nm² by 25 Å, with a dipole correction. Its k-mesh is 2×2 shifted for structures and 3×3 shifted for energies, which are extrapolated from a Gaussian smearing of 0.2 eV. Each energy had a search for lower electronic states. rev-vdW-DF2's also tested for a magnet, and the other methods have spin only where it found one. Wavenumbers are with the slab held still, so by the reduced mass the stretch of a bond to one of its atoms is too low, by up to about half where that atom is much the lighter. Reactants and products are each at their lowest found, and apart, from runs that aren't among those timed here. Atoms count as bonded within 1.22 times the sum of their covalent radii plus 0.1 Å, and hollows of different stacking aren't told apart.", "search": "The learned potential PET-MAD began 18 scans and 40 guesses with the bonds half made, and refined the lowest, which it also tried at 24 other places. Another learned potential climbed from 32 copies of the lowest tops. DFT tried 4 of the lowest paths, and a lower one may exist. Moves between sites and conformers are taken to be faster than the step. One calculator jumped between all these structures, which is the likely cause of any warning on its trajectory's energy.", "known_errors": ["Against 15 barriers of small molecules on Ru, Rh, Ir and NiAl, derived from measurements (three are those of functionals that match molecular beams, one of them RPBE), the mean absolute error was 0.41 eV (46% of the mean size) in rev-vdW-DF2, 0.50 (55%) in r²SCAN+rVV10, 0.35 (39%) in optB88-vdW and 0.16 (18%) in RPBE. On average rev-vdW-DF2 put the 7 from the gas 0.56 eV (77%) too low, the 5 splittings on the surface 0.29 eV (31%) too low and the 3 recombinations 0.28 eV (22%) too high. In rev-vdW-DF2, 29 differences between them of over 0.2 eV (0.87 on average) were 58% off, and 86% had the right sign. So rev-vdW-DF2 missed our pass mark (0.2 eV and 25%, with differences under 50% off and 85% right in sign). RPBE met it. Trends between faces are barely tested. No measured case had a halogen, a precursor or a large ligand, or was on Mo or a silicide.", "A random 162 steps were searched again on PET-MAD alone, about three times as hard and from another seed. In rev-vdW-DF2 its top was over 0.1 eV lower (about 14% of a typical barrier) in 24, and that much higher in 11. Only 10 of the lower ones were converged saddles that lead to the products, and those were at most 0.5 eV lower.", "As a test of the program alone, VASP made r²SCAN+rVV10 single points on the same structures for 1099 steps of smaller fragments without spin. Its barriers differed from our DFT code's by a mean 0.004 eV (0.6% of their mean size), and by at most 0.03."], "outcome": "The top is a saddle that was converged on DFT's forces, with a negative curvature along its mode. DFT relaxations from its two sides gave the structures before and after it. Those could stop at 0.05 eV/Å, so either may be a shelf and no true minimum.", "top_above_the_reactants_eV": {"r²SCAN+rVV10": 2.03, "RPBE": 2.02}, "reaction_energy_eV": {"rev-vdW-DF2": 0.76, "r²SCAN+rVV10": 0.72, "optB88-vdW": 0.86, "RPBE": 1.13, "range": "0.41 eV, 47% of their mean size (0.14 eV without RPBE)", "signs": "agree"}, "rates": {"about": "By transition-state theory, at kT/h over the highest in free energy of the top and the two sides, with no tunnelling, diffusion or count of equivalent paths. Where two fragments meet, a constant is per site, and is to be multiplied by both coverages. The adsorbate's atoms vibrate harmonically on a rigid slab, with imaginary modes and those under 50 cm⁻¹ raised to that, which understates the entropy of what is loosely bound.", "°C": [200, 300, 400], "forward": {"rev-vdW-DF2_zero_point_change_to_the_top_eV": -0.09, "rev-vdW-DF2_prefactor_over_the_top_at_300_°C_per_s": "1.9e+12", "log10_rate_constant_per_s": {"rev-vdW-DF2": [-7.0, -3.6, -1.1], "r²SCAN+rVV10": [-8.4, -4.7, -2.1], "optB88-vdW": [-7.0, -3.6, -1.2], "RPBE": [-8.3, -4.7, -2.1], "range": [1.4, 1.1, 1.0], "range_without_RPBE": [1.4, 1.1, 1.0]}}, "backward": {"rev-vdW-DF2_zero_point_change_to_the_top_eV": -0.03, "rev-vdW-DF2_prefactor_over_the_top_at_300_°C_per_s": "2.4e+13", "log10_rate_constant_per_s": {"rev-vdW-DF2": [1.7, 3.8, 5.2], "r²SCAN+rVV10": [-0.2, 2.2, 3.9], "optB88-vdW": [2.6, 4.6, 5.9], "RPBE": [4.2, 5.9, 7.0], "range": [4.4, 3.7, 3.1], "range_without_RPBE": [2.8, 2.4, 2.0]}}}, "in_rev-vdW-DF2": {"apart": {"CH3C(O)O*": "O to 1 Ru (×2)", "O*": "O to 3 Ru", "CH2C(O)O*": "C to 1 Ru; O to 1 Ru (×2)", "OH*": "O to 3 Ru"}, "along_the_path": {"before": {"eV_against_the_top_on_the_structures_mesh": -1.53, "parting_C1–H4_Å": 1.1, "forming_H4–O8_Å": 3.81, "bonded": "O to 1 Ru (×2); O to 3 Ru"}, "top": {"eV_against_the_top_on_the_structures_mesh": 0.0, "parting_C1–H4_Å": 2.79, "forming_H4–O8_Å": 0.98, "bonded": "O to 1 Ru (×2); O to 3 Ru"}, "after": {"eV_against_the_top_on_the_structures_mesh": -0.02, "parting_C1–H4_Å": 3.93, "forming_H4–O8_Å": 0.97, "bonded": "O to 1 Ru (×2); O to 3 Ru"}}, "at_the_top": {"bonds_to_the_slab_Å": {"O6–Ru(s)": [2.01], "O7–Ru(s)": [2.0], "O8–Ru(s)": [2.14, 2.21, 2.21]}, "own_bonds_Å": {"C1–H2": 1.09, "C1–H3": 1.09, "C1–C5": 1.38, "C5–O6": 1.33, "C5–O7": 1.33, "H4–O8": 0.98}, "bader_charge_e": -1.4, "bader_charges_e": {"C1": -0.07, "H2": 0.05, "H3": 0.05, "H4": 0.58, "C5": 1.21, "O6": -1.06, "O7": -1.06, "O8": -1.1}, "work_function_eV": {"clean": 5.3, "with_it": 5.04}, "d_band_centre_of_the_bonded_atoms_when_clean_eV": -1.46, "largest_move_of_a_slab_atom_Å": 0.08, "wavenumbers_cm-1": "24i 74 82 120 196 211 253 340 411 496 538 568 583 603 647 738 947 964 1200 1313 1461 3085 3192 3496", "structure_Å": "C1 0.00 0.00 3.85; H2 0.94 0.24 4.35; H3 -0.95 0.16 4.36; H4 0.01 2.44 2.49; C5 0.02 -0.61 2.62; O6 1.18 -0.85 2.01; O7 -1.11 -0.96 2.02; O8 0.02 2.72 1.55; Ru(s) 1.38 -1.11 0.03; Ru(s) -1.33 -1.11 0.03; Ru(s) 0.03 1.29 -0.04; Ru(s) -1.33 3.57 0.02; Ru(s) 1.38 3.57 0.02"}}, "run_times": ["a search for a fragment's poses with the learned potential PET-MAD (71 atoms): 188 s on 16 vCPUs (AMD EPYC).", "a search for a step's saddles with the learned potential PET-MAD (72 atoms): 552 s on 16 vCPUs (AMD EPYC).", "rev-vdW-DF2 search for a saddle and its ends in our DFT code, with the learned potential PET-MAD choosing the steps (72 atoms): 1,206 s on 16 vCPUs (AMD EPYC).", "rev-vdW-DF2 relaxation of a slab in our DFT code (64 atoms): 29 s on 16 vCPUs (AMD EPYC).", "rev-vdW-DF2 single point on a slab in our DFT code, with a search for lower electronic states, 3 runs (64 to 72 atoms): 18 to 319 s each on 16 vCPUs (AMD EPYC).", "r²SCAN+rVV10 single point on a slab in our DFT code, with a search for lower electronic states, 2 runs (64 to 72 atoms): 115 to 152 s each on 16 vCPUs (AMD EPYC).", "optB88-vdW single point on a slab in our DFT code, with a search for lower electronic states, 2 runs (64 to 72 atoms): 35 to 76 s each on 16 vCPUs (AMD EPYC).", "RPBE single point on a slab in our DFT code, with a search for lower electronic states, 2 runs (64 to 72 atoms): 31 to 54 s each on 16 vCPUs (AMD EPYC).", "searches for saddles and their ends with a learned potential, and not DFT (72 atoms): 25 s on one shared H100.", "rev-vdW-DF2 force constants of an adsorbate by finite differences in our DFT code, 2 runs (72 atoms): 279 to 308 s each on 16 vCPUs (AMD EPYC)."]}